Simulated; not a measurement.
{"formula": "C8H12ClN3O", "space_group": "P-1", "property": "electric field gradients and quadrupole couplings", "method": {"name": "r²SCAN+rVV10", "program": "dft", "known_error": "In our tests on 74 crystals, 83 quadrupole couplings of various elements lay typically 10% from the measured ones, and within 25% four times in five, though small ones can be far off."}, "notes": ["The gradients are for atoms at rest. Vzz is the tensor's principal value of largest size. A coupling is the size of eQVzz/h, for the isotope's tabulated quadrupole moment Q (Stone, IAEA, INDC(NDS)-0833, 2021). A site's number counts its element's sites in the structure's order.", "Our tests had no ²H, and no ¹⁴N in a molecule. Where water or a CH₃, NH₃ or NH₄ group turns, a measured coupling is an average, and can be far smaller.", "The remaining notes are on the crystal's structure and ground state.", "In a crystal of molecules, the gap in r²SCAN+rVV10 was typically 35 to 45% narrower than by G₀W₀ in our tests."], "structure": {"cell": {"a": 6.264, "b": 7.604, "c": 10.401, "alpha": 68.39, "beta": 81.06, "gamma": 90.9}, "sites": [["C", "2i", 0.0229, 0.2607, 0.4709], ["C", "2i", 0.0443, 0.2909, 0.5931], ["C", "2i", 0.1325, 0.7437, 0.3006], ["C", "2i", 0.1791, 0.7981, 0.5467], ["C", "2i", 0.1838, 0.2653, 0.2477], ["C", "2i", 0.3334, 0.8085, 0.3159], ["C", "2i", 0.3562, 0.8321, 0.4395], ["C", "2i", 0.3769, 0.2439, 0.8517], ["H", "2i", 0.0837, 0.3695, 0.1869], ["H", "2i", 0.1173, 0.7214, 0.2051], ["H", "2i", 0.1125, 0.1222, 0.2726], ["H", "2i", 0.1025, 0.2327, 0.993], ["H", "2i", 0.2006, 0.3441, 0.6021], ["H", "2i", 0.2004, 0.8164, 0.6425], ["H", "2i", 0.2007, 0.0178, 1.0004], ["H", "2i", 0.3465, 0.2833, 0.1876], ["H", "2i", 0.3469, 0.5123, 0.847], ["H", "2i", 0.4296, -0.0079, 0.8366], ["H", "2i", 0.5136, 0.879, 0.4517], ["H", "2i", 0.4646, 0.5085, 0.2864], ["O", "2i", 0.2059, 0.2942, 0.3737], ["N", "2i", 0.2269, 0.1607, 0.9666], ["N", "2i", 0.4078, 0.4317, 0.7921], ["N", "2i", 0.4896, 0.132, 0.7979], ["Cl", "2i", 0.2447, 0.7234, 0.9428]], "relaxed_in": "r²SCAN+rVV10", "starting_structure": "a measured one from the Crystallography Open Database"}, "values": {"sites": {"C1": {"Vzz_1e21_V_per_m2": -3.52, "asymmetry": 0.12}, "C2": {"Vzz_1e21_V_per_m2": 2.17, "asymmetry": 0.23}, "C3": {"Vzz_1e21_V_per_m2": 2.85, "asymmetry": 0.12}, "C4": {"Vzz_1e21_V_per_m2": 2.1, "asymmetry": 0.23}, "C5": {"Vzz_1e21_V_per_m2": 4.9, "asymmetry": 0.08}, "C6": {"Vzz_1e21_V_per_m2": -2.55, "asymmetry": 0.66}, "C7": {"Vzz_1e21_V_per_m2": 2.79, "asymmetry": 0.12}, "C8": {"Vzz_1e21_V_per_m2": 2.67, "asymmetry": 0.12}, "H1": {"Vzz_1e21_V_per_m2": 2.67, "asymmetry": 0.1, "isotope": "2H", "quadrupole_coupling_size_MHz": 0.185, "highest_NQR_line_MHz": 0.143}, "H2": {"Vzz_1e21_V_per_m2": 2.76, "asymmetry": 0.06, "isotope": "2H", "quadrupole_coupling_size_MHz": 0.191, "highest_NQR_line_MHz": 0.146}, "H3": {"Vzz_1e21_V_per_m2": 2.7, "asymmetry": 0.09, "isotope": "2H", "quadrupole_coupling_size_MHz": 0.186, "highest_NQR_line_MHz": 0.144}, "H4": {"Vzz_1e21_V_per_m2": 3.16, "asymmetry": 0.19, "isotope": "2H", "quadrupole_coupling_size_MHz": 0.218, "highest_NQR_line_MHz": 0.174}, "H5": {"Vzz_1e21_V_per_m2": 2.88, "asymmetry": 0.07, "isotope": "2H", "quadrupole_coupling_size_MHz": 0.199, "highest_NQR_line_MHz": 0.153}, "H6": {"Vzz_1e21_V_per_m2": 2.82, "asymmetry": 0.09, "isotope": "2H", "quadrupole_coupling_size_MHz": 0.195, "highest_NQR_line_MHz": 0.151}, "H7": {"Vzz_1e21_V_per_m2": 3.48, "asymmetry": 0.19, "isotope": "2H", "quadrupole_coupling_size_MHz": 0.241, "highest_NQR_line_MHz": 0.192}, "H8": {"Vzz_1e21_V_per_m2": 2.7, "asymmetry": 0.1, "isotope": "2H", "quadrupole_coupling_size_MHz": 0.186, "highest_NQR_line_MHz": 0.145}, "H9": {"Vzz_1e21_V_per_m2": 3.09, "asymmetry": 0.2, "isotope": "2H", "quadrupole_coupling_size_MHz": 0.213, "highest_NQR_line_MHz": 0.171}, "H10": {"Vzz_1e21_V_per_m2": 2.84, "asymmetry": 0.26, "isotope": "2H", "quadrupole_coupling_size_MHz": 0.196, "highest_NQR_line_MHz": 0.16}, "H11": {"Vzz_1e21_V_per_m2": 2.84, "asymmetry": 0.07, "isotope": "2H", "quadrupole_coupling_size_MHz": 0.197, "highest_NQR_line_MHz": 0.151}, "H12": {"Vzz_1e21_V_per_m2": 3.45, "asymmetry": 0.18, "isotope": "2H", "quadrupole_coupling_size_MHz": 0.239, "highest_NQR_line_MHz": 0.19}, "O": {"Vzz_1e21_V_per_m2": 16.7, "asymmetry": 0.75, "isotope": "17O", "quadrupole_coupling_size_MHz": 10.4, "highest_NQR_line_MHz": 2.86}, "N1": {"Vzz_1e21_V_per_m2": -8.34, "asymmetry": 0.34, "isotope": "14N", "quadrupole_coupling_size_MHz": 4.12, "highest_NQR_line_MHz": 3.44}, "N2": {"Vzz_1e21_V_per_m2": -7.8, "asymmetry": 0.36, "isotope": "14N", "quadrupole_coupling_size_MHz": 3.86, "highest_NQR_line_MHz": 3.24}, "N3": {"Vzz_1e21_V_per_m2": -8.97, "asymmetry": 0.37, "isotope": "14N", "quadrupole_coupling_size_MHz": 4.43, "highest_NQR_line_MHz": 3.74}, "Cl": {"Vzz_1e21_V_per_m2": -3.19, "asymmetry": 0.28, "Vzz_axis": "at 84° to the line to its nearest atom, an H", "isotope": "35Cl", "quadrupole_coupling_size_MHz": 6.3, "highest_NQR_line_MHz": 3.19}}}, "ground_state": {"method": "r²SCAN+rVV10", "program": "dft", "energy_above_hull_meV_per_atom": 161, "magnetic_order": "none"}, "notes_on_the_results": {"notes": ["By Löwdin's projections, Cl's p orbital along the axis of Vzz holds 1.95 electrons, and the two across it 1.87 each on average. These counts move charge from anions to cations, so they compare only between sites with like neighbours, and to about 0.03 electron. In our tests an imbalance of under 0.2 electron followed the gradient poorly.", "The remaining notes are on the crystal's structure and ground state.", "Its volume ends 7% smaller than in the measured structure from which it began. The calculation leaves out thermal and zero-point expansion."]}, "run_times": {"this_property": ["r²SCAN+rVV10 single point with electric field gradients (50 atoms, 105 k-points): 25 s on 16 vCPUs (Intel Xeon).", "r²SCAN+rVV10 single point (50 atoms, 105 k-points): 23 s on 16 vCPUs (AMD EPYC).", "Together these used 13 vCPU-minutes."]}}